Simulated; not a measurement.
{"formula": "K2Li2SeS", "space_group": "P4mm", "property": "spin–orbit splittings at the band edges", "method": {"name": "r²SCAN with spin–orbit coupling", "program": "dft", "known_error": "In our tests on 11 semiconductors with no atom heavier than tellurium, r²SCAN's split-off energies were typically 5% under the measured ones (in Carrier and Wei, arXiv:cond-mat/0403409), while its gaps are usually too narrow, and its spin splittings have had only one test against measurement (Sakano et al., arXiv:1205.3005)."}, "notes": ["The bands, and so the gap, were made self-consistent with spin–orbit coupling, with no atom moved.", "The remaining notes are on the crystal's structure and ground state.", "The gap in r²SCAN is typically 20 to 30% too narrow, by our tests."], "values": {"r²SCAN_gap_without_the_coupling_eV": 3.43, "r²SCAN_gap_with_the_coupling_eV": 3.35, "valence_top_at": "Z", "conduction_bottom_at": "Γ", "valence_spin_splitting_meV": 0, "valence_spin_splitting_coefficient_α_eV_Å": "under 0.05", "conduction_spin_splitting_meV": 0, "conduction_spin_splitting_coefficient_α_eV_Å": "under 0.05"}, "structure": {"cell": {"a": 4.404, "c": 7.097}, "sites": [["K", "1a", 0, 0, 0], ["K", "1b", 0.5, 0.5, 0.3196], ["Li", "2c", 0.5, 0, 0.6718], ["Se", "1a", 0, 0, 0.4733], ["S", "1b", 0.5, 0.5, 0.8536]], "relaxed_in": "r²SCAN", "starting_structure": "a calculated one from the Open Quantum Materials Database"}, "ground_state": {"method": "r²SCAN", "program": "dft", "energy_above_hull_meV_per_atom": 6, "magnetic_order": "none"}, "notes_on_the_results": {"notes": ["Without the coupling, neither edge is a threefold level that lies clear of the other bands, so no split-off energy is given.", "Spins at the valence edge: the band's two branches lie within 1 meV of each other. Near Z they have no splitting that is linear in k, or one with a coefficient under 0.05 eV Å.", "Spins at the conduction edge: the band's two branches lie within 1 meV of each other. Near Γ they have no splitting that is linear in k, or one with a coefficient under 0.05 eV Å. The fit gives about 0.025, which is too small to be resolved here."]}, "run_times": {"this_property": ["r²SCAN+SOC single point with band energies (6 atoms, 64 k-points, with a search for the band edges over many further k-points): 9 s on 16 vCPUs (AMD EPYC)."]}}